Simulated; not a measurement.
{"film": "amorphous In–Ga oxide (In:Ga = 1:2)", "defect": "one added H", "method": "Plane-wave PAW DFT in VASP 6.6.1, with the potentials In_d, Ga_d_GW, Zn, O and H, at 450 eV, in a periodic amorphous cell of about 72 metal atoms, made self-consistent at the one k-point (¼, ¼, ¼). Each run begins with a rough one in PBEsol, which in a charged cell gives a BRMIX warning, as it starts from neutral atoms. Every run is a single point at a structure that r²SCAN relaxed in our DFT code, in a cell that a learned potential had quenched. A defect's structure is a minimum from a search about one site. It needn't be the lowest there, nor its charge the stable one. The cell has one defect for about 100 O, and a uniform background cancels any charge. Its O are matched to the perfect film's by the least movement, which also names any vacant site, and a distance from the defect is from the nearest of that site and its H. r²SCAN and LAK are meta-GGAs, and HSE06 is a screened hybrid. A shift is a core electron's binding energy, as XPS sees it, less its element's mean in the perfect cell. An initial-state shift has no hole, and is that of the depth of r²SCAN's 1s level, for the metals too. A shift with the hole comes from the cost in total energy of taking an electron from one atom's O 1s, In 3d, Ga 2p or Zn 2p shell and out of the cell, while the valence electrons relax, without spin, and the atoms and the other core electrons are held. That cost less the 1s level's depth is set against its mean over eight O, or two atoms of that metal, drawn at random from the perfect cell, and the difference is added to the initial-state shift. A defect's cell is aligned with the perfect one on the levels of the half of the atoms that lie furthest from the defect. The atoms described are any hydroxyl's O, the nearest metal to any H on metal and, where electrons are trapped, the nearby metal or pair of metals whose spheres gain most s electrons in r²SCAN. Beside an H, those must also match the metals that hold the electrons in our DFT code. If that leaves no O or no metal, the most changed one is added, which is that within 4 Å whose 1s level the defect moves most, up or down. In, Ga and Zn count as bonded to O within 2.65, 2.35 and 2.5 Å, and to H within 2.45, 2.2 and 2.25, and H to O within 1.3.", "film's_making": "The film is modelled by 8 cubic, periodic and stoichiometric cells of 180 atoms, with no surface and no hydrogen of their own. A learned potential cooled each from a melt, at 10 K/ps from 1,900 to 700 K, at no pressure. r²SCAN relaxed the cells to zero pressure, though a cube keeps a shear stress of about 1 GPa, and aged them: it put a vacancy (neutral, and +2) or a proton at each O, or a hydride beside each metal atom, relaxed, undid that and relaxed again, and kept any form that was over 0.04 eV lower with no O–O or metal–metal bond. A wider search can still find lower ones. A sputtered or ALD film isn't made so, and its structure may differ.", "known_errors": "An initial-state shift can have the wrong sign beside a defect: in our first 450 or so defects, r²SCAN's hole added 0.4 to 1.0 eV at a hydroxyl, and took 0.3 to 1.0 eV from a metal with trapped electrons, 0.2 ± 0.1 from a hydride's metal and 0.1 ± 0.2 from an O beside a vacancy. Beside a charged defect that was alone, with no free carriers, the shifts would be roughly 0.2 eV higher for each positive charge and lower for each negative one, which can be 100% of them, and that isn't added. The few drawn atoms leave the zero of the shifts with a hole unsure by about 0.04 eV, or 8% of a shift of 0.5 eV. In five defects' cells, a cutoff of 600 eV or four k-points moved r²SCAN's shifts by at most 0.01 eV, or 2% of their mean size. Between gases, such shifts were within about 5% of those of PySCF with all electrons, though each metal had only two or three gases. No larger cell was tried, and no second code has repeated a film.", "lab_check": "Against hydroxyls' measured O 1s shifts in eight crystalline hydroxides and oxyhydroxides, r²SCAN's were 14% (0.16 eV) off on average, mostly too small, which passes our bar of 25%. LAK's and HSE06's were 12% off. In amorphous InGaZnO₄, ZnGa₂O₄ and ZnAl₂O₄, seven separations of O 1s from a metal's line, less the same in that metal's own oxide, were 92% (0.23 eV) off in r²SCAN, which misses that bar, though the sources themselves scatter by 0.1 to 0.3 eV. The shifts of metal–metal bonds in GaSe and InSe had the right sign and were 33% too small, but are too few for a test. No shift at a vacancy or a hydride was checked.", "series": "XPS shifts: added H atoms in amorphous In–Ga oxide (In:Ga = 1:2)", "cell": {"name": "cell 3, site 121", "atoms_with_no_defect": "In24 Ga48 O108", "side_Å": 12.97, "film's_density_g/cm³": 5.82}, "charge": "−1", "hydrogen_is": "a hydroxyl", "atoms_within_4_Å_of_the_defect_or_described_below,_by_their_numbers_in_this_cell,_xyz_in_Å": "H 180: 0.00 0.00 0.00; O 160: 0.71 0.60 -0.31; O 136: -1.56 -0.95 0.03; O 112: 0.46 -0.77 2.15; Ga 46: -0.23 2.30 -0.48; Ga 50: -0.70 -2.12 -1.29; In 16: 2.33 0.23 1.15; O 119: -1.15 1.99 1.27; Ga 31: -0.79 0.55 2.56; O 116: -1.16 1.55 -1.98; O 121: 0.30 -2.90 0.09; In 13: -2.69 0.12 -1.41; Ga 48: -0.06 -2.50 1.83; O 165: 1.01 -2.16 -2.34; O 84: -1.75 -1.23 -2.66; Ga 44: 2.14 -0.75 -2.60; O 114: 2.93 -1.73 0.63; O 141: 3.26 0.14 -1.47; O 88: 1.31 3.12 -1.32; Ga 28: -3.00 -1.63 1.29; O 148: -2.40 -0.42 2.79; O 152: 1.49 0.80 -3.52; Ga 41: -0.26 1.65 -3.56; In 14: 1.98 2.19 3.09", "about_this_form": ["Its H is bonded as at charge +1, and metals nearby trap the two further electrons. Except in Ga-rich films with no In, such forms nearly always lie over their site's form at +1 in HSE06, even with the Fermi level at the conduction edge."], "atoms": [{"line": "O 1s of atom 160", "is": "a hydroxyl's O", "neighbours_(and_how_many_O_each_metal_has)": "Ga at 1.95 Å (5 O), In at 2.21 Å (5 O); H at 0.985 Å", "from_the_defect_Å": 0.98, "in_the_perfect_film": "Ga at 1.99 Å (5 O), In at 2.09 Å (6 O), In at 2.14 Å (5 O)", "moved_from_there_Å": 1.99, "initial-state_shift_in_r²SCAN_eV": 0.28, "of_which_the_change_from_the_perfect_film_eV": 0.24, "shift_with_the_hole_eV": {"r²SCAN": 0.67, "LAK": 0.78, "HSE06": 0.65}}, {"line": "In 3d of atom 14", "is": "a metal with a share of the trapped electrons", "neighbours": "O at 2.05, 2.16, 2.40 and 2.50 Å; nearest metal In at 2.78 Å", "from_the_defect_Å": 4.28, "in_the_perfect_film": "O at 2.04, 2.11, 2.14, 2.25 and 2.26 Å; nearest metal Ga at 3.02 Å", "moved_from_there_Å": 0.16, "s_electrons_gained_in_r²SCAN": 0.22, "initial-state_shift_in_r²SCAN_eV": -0.06, "of_which_the_change_from_the_perfect_film_eV": -0.46, "shift_with_the_hole_eV": {"r²SCAN": -0.65, "LAK": -0.68, "HSE06": -0.7}}, {"line": "In 3d of atom 16", "is": "a metal with a share of the trapped electrons", "neighbours": "O at 2.12, 2.21, 2.23, 2.34 and 2.41 Å; nearest metal In at 2.78 Å", "from_the_defect_Å": 2.61, "in_the_perfect_film": "O at 2.07, 2.09, 2.14, 2.22, 2.26 and 2.50 Å; nearest metal In at 3.15 Å", "moved_from_there_Å": 0.35, "s_electrons_gained_in_r²SCAN": 0.07, "initial-state_shift_in_r²SCAN_eV": 0.2, "of_which_the_change_from_the_perfect_film_eV": 0.01, "shift_with_the_hole_eV": {"r²SCAN": -0.28, "LAK": -0.32, "HSE06": -0.33}}], "other_atoms_within_4_Å": {"columns": "the atom (and its neighbours), its distance from the defect in Å, its initial-state shift in r²SCAN, and the change in that from the perfect film, in eV", "rows": ["O 136 (InGa2) 1.82 -0.35 0.13", "O 112 (InGa2) 2.32 -0.24 -0.19", "Ga 46 (5 O) 2.36 0.42 0.08", "Ga 50 (5 O) 2.58 -0.22 0.13", "O 119 (Ga3) 2.62 0.56 0.13", "Ga 31 (4 O) 2.73 0.03 -0.14", "O 116 (InGa3, was InGa2) 2.77 0.28 0.07", "O 121 (InGa2) 2.92 -0.27 -0.04", "In 13 (5 O) 3.04 0.27 0.21", "Ga 48 (4 O) 3.10 -0.06 -0.10", "O 165 (InGa3, was Ga3) 3.34 0.91 0.16", "O 84 (InGa2) 3.41 -0.36 0.26", "Ga 44 (4 O) 3.45 0.24 0.10", "O 114 (In2Ga) 3.46 0.15 -0.12", "O 141 (In2Ga) 3.58 -0.29 -0.24", "O 88 (In3Ga) 3.63 0.28 0.26", "Ga 28 (6 O) 3.65 -0.09 0.08", "O 148 (Ga3) 3.70 0.32 0.04", "O 152 (InGa3) 3.90 1.17 0.12", "Ga 41 (4 O) 3.93 0.19 0.09"]}, "initial-state_shifts_in_r²SCAN_of_the_cell's_107_O_other_than_a_hydroxyl's": {"mean_change_from_the_perfect_film_of_the_12_within_4_Å_eV": 0.05, "greatest_eV": {"here": 1.17, "at_the_same_sites_in_the_perfect_film": 1.06}, "number_over_+0.8_eV": {"here": 2, "at_the_same_sites_in_the_perfect_film": 1}}, "rough_addition_to_the_shifts_beside_the_defect_if_it_were_alone,_with_no_background_or_free_carriers,_as_a_point_charge_in_the_film's_calculated_static_permittivity_eV": -0.21, "mean_seconds_for_one_hole_on_16_vCPUs,_with_the_last_two_starting_from_r²SCAN's_orbitals": {"the start in PBEsol": 301, "r²SCAN": 465, "LAK": 620, "HSE06": 3226}, "run_times": ["r²SCAN ground state, with core levels and field gradients, in VASP, 2 runs (180 to 181 atoms): 894 to 1,068 s each on 16 vCPUs (AMD EPYC, Intel Xeon).", "single points with a core hole in r²SCAN, then LAK, then HSE06, in VASP, 3 runs (181 atoms): 3,877 to 5,161 s each on 16 vCPUs (AMD EPYC, Intel Xeon).", "LAK ground state, with core levels and field gradients, in VASP (181 atoms): 744 s on 16 vCPUs (AMD EPYC).", "HSE06 ground state, with core levels and field gradients, in VASP (181 atoms): 4,226 s on 16 vCPUs (Intel Xeon)."]}